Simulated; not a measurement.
{"molecule": "Mg(NEtMe)2", "what": "The cross section and rate for the ionisation of bis(ethylmethylamido)magnesium by electrons, with its polarisability, in the gas", "formula": "C6H16MgN2", "ligands": {"NEtMe": "ethylmethylamido"}, "about": "Each species is calculated as one molecule in vacuum, in its lowest form found. Molecules are chosen to fill series, and some have never been made.", "series": ["The ions of M(NEtMe)2, in the gas", "The ions of Mg(NEtMe)X, in the gas", "The ions of MgX2, in the gas", "The ions of MgH₂₋ₙ(NEtMe)ₙ, in the gas", "The ions of MgCl₂₋ₙ(NEtMe)ₙ, in the gas", "The ions of Mg(NH2)₂₋ₙ(NEtMe)ₙ, in the gas", "The ions of Mg(NHMe)₂₋ₙ(NEtMe)ₙ, in the gas", "The ions of Mg(NEtMe)₂₋ₙ(OH)ₙ, in the gas"], "method": {"structure": "The lowest form found of the neutral, a singlet, from starts that the learned potential OrbMol-v2 proposed. It was relaxed in ωB97X-D3(BJ), in PySCF.", "cross_section": "The binary-encounter-Bethe (BEB) model of Kim and Rudd (Phys. Rev. A 50, 3954), a formula with no fitted constant, on the binding and kinetic energies of Hartree–Fock orbitals from PySCF 2.15.1. Those are in def2-TZVP. The level with the largest share (74%) of the orbital that ωB97X-D3(BJ)'s ion lacks is moved to ωB97M-V's vertical ionisation energy, as is any that lies above that, and the others keep Hartree–Fock's energies, which are often too deep. The rates depend strongly on those levels, so they're rougher than the peak. It's the total over all the ions that a collision gives, but leaves out excitation followed by autoionisation. Orbitals of like energies are listed together. Atoms beyond Ne have that basis uncontracted, and SBKJC core potentials, after Huo and Kim (Chem. Phys. Lett. 319, 576). Ionisation from those cores is left out.", "on_G₀W₀'s_levels": "The same sum, on ωB97X-D3(BJ)'s orbitals in that basis, with their binding energies from PySCF's G₀W₀ (density-fitted, by analytic continuation), and with no level moved. Each estimates a band of the photoelectron spectrum, without spin–orbit coupling, though beyond about 20 eV a real band often breaks up into satellites. Levels that DFT puts deeper than 40 eV only keep DFT's energies, and are marked so. A level's make-up is Löwdin's, in the free atoms' orbitals.", "dipole_and_polarisability": "ωB97M-V without its VV10 term, in PySCF, with all electrons in x2c-TZVPPall and diffuse functions. The polarisability is the electronic part alone, from the dipole in small static fields."}, "checks_against_measurements": ["On 13 measured peak cross sections of main-group molecules (etchants, CO2 and halides of Si, Ga, Ge and Sn), BEB on Hartree–Fock's levels is off by a mean of 1.54 Å² (20.6%), and it misses the limits that were set beforehand (20% in values, 50% in their differences, and 85% of those with the right sign). Its mean signed error is -9.8%, and its largest is 3.71 Å². Its differences between related molecules are 38% off, and 10 of the 11 that are clearly not zero have the right sign. On those 13, BEB on G₀W₀'s levels is off by 22.7%, and misses the limits too. On 7 more (alcohols, oxides of nitrogen and C2H2), which are too few to judge, the two are off by 12.5% and 20.6%, or 16.1% and 19.5% with a rough value for SiMe4.", "The rates, and the cross sections away from the peak, aren't checked.", "On 240 measured photoelectron bands up to 20 eV, of 50 small closed-shell molecules with no metal (matched in order), G₀W₀ is off by a mean of 0.24 eV (1.6%) and at most 1.0 eV, which passes the limit of 3% that was set beforehand. On 58 measured first bands of closed shells, many with heavy atoms, G₀W₀ is off by a mean of 0.15 eV (1.3%) and at most 0.5 eV, which passes the limit of 3% that was set beforehand. Radicals' aren't checked.", "On 16 measured polarisabilities (of hydrides, halides, three metallocenes and OsO4), ωB97M-V is off by a mean of 0.31 Å³ (3.6%), which passes the limit of 6% that was set beforehand, as do its trends. It had no case like this one, so this counts as unchecked."], "vertical_ionisation_energy_eV": {"ωB97M-V": 7.19, "PBE0-D3(BJ)": 6.67, "r²SCAN-D4": 6.4, "B2GP-PLYP-D3(BJ)": 7.18}, "Hartree–Fock_orbitals_[binding_eV,kinetic_eV,electrons]": [[8.2, 39.6, 2, "moved to the ionisation energy"], [8.5, 37.5, 2], [11.2, 40.4, 2], [11.8, 36.3, 2], [13.0, 38.4, 4], [13.3, 28.3, 4], [14.3, 31.0, 4], [15.1, 26.4, 4], [15.9, 29.1, 4], [16.6, 29.9, 4], [17.0, 24.0, 4], [21.3, 36.2, 4], [23.7, 37.4, 4], [27.3, 36.9, 4], [31.4, 44.7, 4], [305.7, 436.0, 12], [421.4, 601.9, 4]], "BEB_cross_section_Å²": {"8 eV": 0.203, "10 eV": 0.988, "12 eV": 1.87, "15 eV": 3.9, "20 eV": 8.89, "30 eV": 16.3, "50 eV": 22.5, "70 eV": 23.8, "100 eV": 23.0, "200 eV": 18.1, "500 eV": 10.6, "1000 eV": 6.38}, "its_peak": {"eV": 73, "Å²": 23.8}, "BEB_rate_coefficient_for_Maxwellian_electrons_m³_per_s": {"kT = 2 eV": {"value": 1.2e-15, "with_the_methods'_highest_and_lowest_ionisation_energies": [1.2e-15, 1.7e-15]}, "kT = 3 eV": {"value": 6.6e-15, "with_the_methods'_highest_and_lowest_ionisation_energies": [6.6e-15, 8.3e-15]}, "kT = 5 eV": {"value": 3.5e-14, "with_the_methods'_highest_and_lowest_ionisation_energies": [3.5e-14, 4e-14]}, "kT = 10 eV": {"value": 1.7e-13, "with_the_methods'_highest_and_lowest_ionisation_energies": [1.7e-13, 1.8e-13]}}, "on_G₀W₀'s_levels": {"G₀W₀_levels_[binding_eV,kinetic_eV,electrons,make-up]": [[7.4, 40.6, 2, "77% N 2p"], [7.7, 37.7, 2, "75% N 2p"], [10.2, 42.0, 2, "59% N 2p"], [11.0, 36.9, 2, "46% N 2p"], [12.2, 39.1, 4, "62% C 2p"], [12.7, 29.1, 4, "53% C 2p, 45% H 1s"], [13.5, 31.8, 4, "53% C 2p, 35% H 1s"], [14.1, 26.8, 4, "55% C 2p, 33% H 1s"], [14.7, 29.6, 4, "57% C 2p, 20% H 1s"], [15.5, 30.6, 4, "57% C 2p, 22% H 1s"], [15.9, 24.3, 4, "61% C 2p, 28% H 1s"], [19.1, 37.1, 4, "32% C 2p, 28% H 1s"], [21.1, 38.5, 4, "40% C 2s, 33% H 1s"], [24.0, 37.9, 4, "50% C 2s, 27% H 1s"], [26.7, 45.1, 4, "38% N 2s, 34% C 2s"], [279.7, 435.5, 12, "99% C 1s", "DFT's"], [390.3, 601.4, 4, "100% N 1s", "DFT's"]], "BEB_cross_section_Å²": {"8 eV": 0.214, "10 eV": 1.15, "12 eV": 2.27, "15 eV": 4.96, "20 eV": 10.8, "30 eV": 19.1, "50 eV": 25.5, "70 eV": 26.6, "100 eV": 25.6, "200 eV": 20.0, "500 eV": 11.6, "1000 eV": 6.96}, "its_peak": {"eV": 70, "Å²": 26.6}, "BEB_rate_coefficient_for_Maxwellian_electrons_m³_per_s": {"kT = 2 eV": 1.4e-15, "kT = 3 eV": 8.1e-15, "kT = 5 eV": 4.3e-14, "kT = 10 eV": 2e-13}, "agreement": "Its first level, at 7.39 eV, is 3% above ωB97M-V's vertical ionisation energy. Its peak is 12% above that on Hartree–Fock's levels, and its rate at kT = 3 eV is 22% above theirs."}, "in_ωB97M-V": {"dipole_moment_D": 0.01, "mean_polarisability_Å³": 17.9}, "atoms_in_ωB97X-D3(BJ)_Å": "Mg 0.000 0.000 0.000; C 1.908 1.119 1.599; C 0.641 1.887 1.974; N -0.477 1.403 1.195; C -1.707 2.089 1.495; H 2.153 1.254 0.527; H 1.792 0.036 1.808; H 2.793 1.450 2.162; H 0.820 2.973 1.809; H 0.464 1.774 3.066; H -2.008 1.983 2.560; H -1.649 3.181 1.292; H -2.537 1.692 0.886; C -1.903 -1.099 -1.616; C -0.640 -1.880 -1.980; N 0.476 -1.402 -1.195; C 1.705 -2.095 -1.492; H -1.776 -0.018 -1.823; H -2.786 -1.422 -2.187; H -2.158 -1.232 -0.546; H -0.830 -2.963 -1.813; H -0.456 -1.771 -3.072; H 2.534 -1.705 -0.877; H 1.639 -3.187 -1.292; H 2.011 -1.988 -2.555", "run_times": ["ωB97X-D3(BJ) relaxations of a neutral species, with its vibrations, and its single points in four functionals and with spin–orbit coupling, and its ions at that structure, its Hartree–Fock orbitals and its dipole in small fields, in PySCF (25 atoms): 1,445 s on 8 vCPUs (AMD EPYC).", "ωB97X-D3(BJ) single points of a neutral and its cation, with the neutral's Hartree–Fock orbitals and G0W0 levels, in PySCF (25 atoms): 210 s on 8 vCPUs (AMD EPYC)."]}